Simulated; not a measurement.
{"formula": "Ti2AuSn", "space_group": "I4/mmm", "property": "orbital make-up of the electronic states", "method": {"name": "r²SCAN, with Löwdin's projections of the states", "program": "our DFT code", "known_error": "In our tests on 61 crystals, our DFT code and VASP agreed within 0.05 eV on a centre and 1 point on a share nine times in ten, but another choice of orbitals often changes a share by 10 to 60% of itself, and typically moves a centre by 0.1 eV, or by 0.3 for an early metal's d and 0.7 for a metal's p."}, "notes": ["Our DFT code projects the states on free atoms' orbitals, made orthogonal by Löwdin's method, and our own script averages over energy, so counts and shares are approximate.", "A shell's centre is the mean energy of the middle 80% of its filled states, over all its element's atoms, and its marks are the means around their 10% and 90% points. Its count includes its share of the bonds, so a formally empty shell has one too.", "Energies are from the Fermi level, and states are counted down to −12 eV, or −17 for Ti 3d, Sn 5s and Sn 5p. A shell may have gaps between its marks, so its centre is a mean and needn't be a level. Weight in a distant band can pull a mark far out, and the centre too.", "Densities of states are of both spins, and are converged to about 5%, except beside narrow peaks and in dips. Those at the Fermi level are averaged over about 0.1 eV, so beside a steep edge they take in its tail.", "The rest of the states lies in shells that aren't named, such as most elements' outer s, or in no orbital, as between the atoms. Most metals' empty p shells aren't projected on, so their neighbours' counts and shares take in part of that weight.", "These states are calculated without spin–orbit coupling, which would split Au 5d and Sn 5p.", "The remaining notes are on the crystal's structure and ground state.", "r²SCAN can give a metal moments that are too large, or that the real one lacks, and can choose the wrong order."], "values": {"filled_shells": {"Ti 3d": {"electrons_per_atom": 3.0, "centre_eV": -1.76, "lower_mark_eV": -5.0, "upper_mark_eV": -0.4}, "Au 5d": {"electrons_per_atom": 9.5, "centre_eV": -5.42, "lower_mark_eV": -6.1, "upper_mark_eV": -3.8}, "Sn 5s": {"electrons_per_atom": 1.4, "centre_eV": -8.34, "lower_mark_eV": -10.0, "upper_mark_eV": -3.5}, "Sn 5p": {"electrons_per_atom": 3.2, "centre_eV": -3.6, "lower_mark_eV": -6.5, "upper_mark_eV": -1.1}}, "states_at_the_fermi_level_per_eV_per_atom": 0.24, "mean_states_per_eV_per_atom_in_ranges_from_the_fermi_level": {"−1.5 to 0 eV": 0.69, "−0.3 to 0 eV": 0.3, "0 to 0.3 eV": 0.23, "0 to 1.5 eV": 0.92}, "shares_at_the_fermi_level_percent": {"Ti 3d": 78, "Sn 5p": 8, "Au 5d": 5, "the rest": 8}, "states_at_the_fermi_level_per_eV_per_atom_of_its_element": {"Ti 3d": 0.38, "Au 5d": 0.051, "Sn 5s": 0.002, "Sn 5p": 0.081}}, "structure": {"cell": {"a": 4.112, "c": 8.497}, "sites": [["Ti", "4d", 0, 0.5, 0.25], ["Au", "2a", 0, 0, 0], ["Sn", "2b", 0, 0, 0.5]], "relaxed_in": "r²SCAN", "starting_structure": "a calculated one from the Alexandria database"}, "ground_state": {"method": "r²SCAN", "program": "our DFT code", "energy_above_hull_meV_per_atom": 0, "magnetic_order": "antiferromagnetic"}, "notes_on_the_results": {"notes": ["Within 1.5 eV of the Fermi level the density of states, per eV and atom and averaged over about 0.1 eV, is highest (1.80) at the upper end of that range. Within 1.5 eV of the Fermi level it is lowest (0.23) at +0.20 eV."]}, "run_times": {"this_property": ["Our DFT code, r²SCAN single point with density of states (8 atoms, 405 k-points, 2,048-point k-mesh for the density of states, spin-polarised): 19 s on 16 vCPUs (AMD EPYC)."]}}